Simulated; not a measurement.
{"formula": "Rh5Sn", "space_group": "C2/m", "property": "orbital make-up of the electronic states", "method": {"name": "r²SCAN, with Löwdin's projections of the states", "program": "our DFT code", "known_error": "In our tests on 61 crystals, our DFT code and VASP agreed within 0.05 eV on a centre and 1 point on a share nine times in ten, but another choice of orbitals often changes a share by 10 to 60% of itself, and typically moves a centre by 0.1 eV, or by 0.3 for an early metal's d and 0.7 for a metal's p."}, "notes": ["Our DFT code projects the states on free atoms' orbitals, made orthogonal by Löwdin's method, and our own script averages over energy, so counts and shares are approximate.", "A shell's centre is the mean energy of the middle 80% of its filled states, over all its element's atoms, and its marks are the means around their 10% and 90% points. Its count includes its share of the bonds, so a formally empty shell has one too.", "Energies are from the Fermi level, and states are counted down to −12 eV, or −17 for Sn 5s and Sn 5p. A shell may have gaps between its marks, so its centre is a mean and needn't be a level. Weight in a distant band can pull a mark far out, and the centre too.", "Densities of states are of both spins, and are converged to about 5%, except beside narrow peaks and in dips. Those at the Fermi level are averaged over about 0.1 eV, so beside a steep edge they take in its tail.", "The rest of the states lies in shells that aren't named, such as most elements' outer s, or in no orbital, as between the atoms. Most metals' empty p shells aren't projected on, so their neighbours' counts and shares take in part of that weight.", "These states are calculated without spin–orbit coupling, which would split Sn 5p."], "caution": "The crystal's structure or ground state is in some doubt; see the notes after the results.", "structure": {"cell": {"a": 8.659, "b": 3.901, "c": 5.48, "beta": 108.24}, "sites": [["Rh", "2a", 0, 0, 0], ["Rh", "4i", 0.3297, 0, 0.1581], ["Rh", "4i", 0.3317, 0, 0.6743], ["Sn", "2c", 0, 0, 0.5]], "relaxed_in": "r²SCAN", "starting_structure": "a calculated one from the Alexandria database"}, "values": {"filled_shells": {"Rh 4d": {"electrons_per_atom": 8.2, "centre_eV": -2.79, "lower_mark_eV": -5.1, "upper_mark_eV": -0.6}, "Sn 5s": {"electrons_per_atom": 1.3, "centre_eV": -8.81, "lower_mark_eV": -9.8, "upper_mark_eV": -3.7}, "Sn 5p": {"electrons_per_atom": 2.6, "centre_eV": -4.42, "lower_mark_eV": -6.1, "upper_mark_eV": -1.6}}, "states_at_the_fermi_level_per_eV_per_atom": 1.25, "mean_states_per_eV_per_atom_in_ranges_from_the_fermi_level": {"−1.5 to 0 eV": 1.29, "−0.3 to 0 eV": 1.32, "0 to 0.3 eV": 1.22, "0 to 1.5 eV": 0.76}, "shares_at_the_fermi_level_percent": {"Rh 4d": 93, "Sn 5p": 2, "Sn 5s": 1, "the rest": 4}, "states_at_the_fermi_level_per_eV_per_atom_of_its_element": {"Rh 4d": 1.39, "Sn 5s": 0.047, "Sn 5p": 0.12}}, "ground_state": {"method": "r²SCAN", "program": "our DFT code", "energy_above_hull_meV_per_atom": 54, "magnetic_order": "none"}, "notes_on_the_results": {"notes": ["Within 1.5 eV of the Fermi level the density of states, per eV and atom and averaged over about 0.1 eV, is highest (1.53) at −1.45 eV. Within 1.5 eV of the Fermi level it is lowest (0.33) at the upper end of that range.", "The remaining notes are on the crystal's structure and ground state.", "Another structure of this formula, one from Alexandria in space group Cmmm, lies 18 meV per atom below the crystal."]}, "run_times": {"this_property": ["Our DFT code, r²SCAN single point with density of states (6 atoms, 700 k-points, 4,693-point k-mesh for the density of states): 58 s on 16 vCPUs (Intel Xeon)."]}}